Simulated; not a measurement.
{"formula": "Zn4OS3", "space_group": "P-43m", "property": "elastic stiffness", "method": {"name": "r²SCAN, from the stresses under strains of about 1% with the atoms relaxed, at 0 K", "program": "dft", "known_error": "In our tests of r²SCAN on semiconductors and insulators without moments, the bulk modulus was typically 6% from the measured one (167 crystals), and the shear modulus 4%, mostly too high (57)."}, "notes": ["The constants are the independent ones, in Voigt's notation.", "The first three moduli are a polycrystal's, as Hill's means of Reuss's and Voigt's bounds, and they give the sound speeds and the Debye temperature. The hydrostatic bulk modulus is a single crystal's, in the limit of zero pressure. The minimum conductivity is Cahill's estimate of what vibrations alone would carry in the same solid fully disordered, at high temperature, and isn't the crystal's.", "An elastically stable crystal can still have unstable vibrations.", "The remaining notes are on the crystal's structure and ground state.", "The gap of an oxide of Zn, Cd, In or tetravalent Sn in r²SCAN is often half the real one."], "structure": {"cell": {"a": 5.178}, "sites": [["Zn", "4e", 0.2276, 0.2276, 0.2276], ["O", "1a", 0, 0, 0], ["S", "3c", 0, 0.5, 0.5]], "relaxed_in": "r²SCAN", "starting_structure": "a calculated one from the Open Quantum Materials Database"}, "values": {"bulk_modulus_GPa": 91.1, "shear_modulus_GPa": 36.6, "young_modulus_GPa": 96.8, "poisson_ratio": 0.32, "elastically_stable": true, "elastic_constants_GPa": {"C11": 121, "C12": 76.1, "C44": 50.7}, "density_g_per_cm3": 4.47, "hydrostatic_bulk_modulus_GPa": 91.1, "bulk_modulus_bounds_GPa": [91.1, 91.1], "shear_modulus_bounds_GPa": [33.7, 39.4], "universal_anisotropy_index": 0.84, "bulk_over_shear_modulus": 2.49, "young_moduli_along_x_y_z_GPa": [62.2, 62.2, 62.2], "linear_compressibilities_along_x_y_z_per_TPa": [3.66, 3.66, 3.66], "longitudinal_sound_speed_km_per_s": 5.59, "transverse_sound_speed_km_per_s": 2.86, "mean_sound_speed_km_per_s": 3.2, "debye_temperature_K": 368, "minimum_lattice_thermal_conductivity_W_per_m_K": 0.94}, "ground_state": {"method": "r²SCAN", "program": "dft", "energy_above_hull_meV_per_atom": 79, "magnetic_order": "none"}, "run_times": {"this_property": ["r²SCAN relaxation in a fixed cell for the elastic constants, 3 runs (8 atoms, 128 k-points): from 17 s (4 steps) to 19 s (1 step) on 4 vCPUs, summing to 55 s."]}}